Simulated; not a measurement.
{"formula": "Cu2AlBS4", "space_group": "I-4", "property": "surface energy and band edges", "of": {"face": "(1 0 2)", "terminations": ["S, with Cu2AlBS2 at 0.18 Å beneath it as cut", "S, with Cu2AlBS2 at 0.19 Å beneath it as cut"]}, "method": {"name": "r²SCAN on a slab, with HSE06 for the band edges that are marked so", "program": "dft", "known_error": "In our tests on ten faces, ionisation energies were on average 0.4 eV off in HSE06 and 0.8 in r²SCAN, and up to 1.1 and 1.7 too low (MgO), and seven faces' affinities 0.3 and 0.4 eV off on average, and up to 0.9 and 1.2; the surface energy is untested."}, "notes": ["The band edges are the crystal's own, and leave out the face's states in the gap, which either side may hold.", "The cut breaks 5.5 Cu–S (2.27 to 2.32 Å), 2.7 Al–S (2.26 Å) and 2.7 B–S (1.95 Å) bonds per nm², for the two new faces together.", "The slab's two sides differ, so its energy and stress are their means, and any pair of numbers is in the order of the terminations.", "The slab is bare and stoichiometric. A learned potential (PET-OMat) chose its cut and starting positions, from which r²SCAN relaxed it, with its middle held. A reconstruction may have been missed.", "The remaining notes are on the crystal's structure and ground state.", "r²SCAN puts Cu's and Ag's filled d levels too high, so such a compound's gap is typically 0.6 to 1.1 eV too narrow, and can close."], "structure": {"cell": {"a": 5.122, "c": 9.85}, "sites": [["Cu", "2a", 0, 0, 0], ["Cu", "2c", 0, 0.5, 0.25], ["Al", "2b", 0, 0, 0.5], ["B", "2d", 0, 0.5, 0.75], ["S", "8g", 0.2192, 0.2794, 0.6362]], "relaxed_in": "r²SCAN", "starting_structure": "a calculated one, made by putting other elements into a structure from the Materials Project or the Crystallography Open Database and relaxing it with the learned potential PET-OMat", "slab": {"atoms": 72, "thickness_A": 16.0, "surface_cell": {"a": 5.12, "b": 14.21, "gamma": 90.0}}}, "values": {"mean_surface_energy_J_per_m2": 0.59, "ionisation_energy_eV": [5.65, 5.58], "electron_affinity_eV": [3.5, 3.43], "ionisation_energy_hse06_eV": [6.33, 6.24], "electron_affinity_hse06_eV": [3.33, 3.24], "filled_surface_states_above_valence_top_eV": 0.38, "empty_surface_states_below_conduction_bottom_eV": 0.69, "mean_tensile_surface_stress_averaged_over_directions_N_per_m": 0.2, "outer_atoms_move_out_from_slab_middle_A": [{"S": 0.13}, {"S": 0.36}]}, "ground_state": {"method": "r²SCAN", "program": "dft", "energy_above_hull_meV_per_atom": 12, "magnetic_order": "none"}, "run_times": {"this_property": ["The learned potential PET-OMat, first guess at the structure, which DFT may not use (8 atoms): 10 s on 4 vCPUs (AMD EPYC).", "The learned potential PET-OMat, screening and relaxations of candidate slabs, 3 runs (at most 128 atoms): from 52 s (1 face) to 8.2 min (14 faces) on 16 vCPUs, summing to 11 min.", "r²SCAN single point, 9 runs (cell with vacuum): from 12 s (24 atoms, 16 k-points) to 42 s (72 atoms, 8 k-points) on 16 vCPUs (AMD EPYC), summing to 4.3 min.", "r²SCAN single point, 6 runs: from 8 s (8 atoms, 112 k-points) to 33 s (48 atoms, 3 k-points, cell with vacuum) on 4 vCPUs (AMD EPYC), summing to 1.7 min.", "r²SCAN relaxation in a fixed cell, 6 runs (cell with vacuum, 5 steps): from 16 s (24 atoms, 9 k-points) to 53 s (72 atoms, 8 k-points) on 16 vCPUs (AMD EPYC), summing to 3.2 min.", "r²SCAN single point with band energies, 3 runs (cell with vacuum): from 48 s (40 atoms, 16 k-points, bands at 20 k-points) to 2.0 min (72 atoms, 8 k-points, bands at 22 k-points) on 16 vCPUs (AMD EPYC), summing to 4.0 min.", "r²SCAN single point with band energies, 2 runs (8 atoms, bands at 1 k-point): 6 s (4×4×4 k-mesh) and 7 s (75 k-points) on 4 vCPUs (AMD EPYC).", "HSE06 single point with band energies (8 atoms, 75 k-points, bands at 4 k-points): 19 s on 16 vCPUs (AMD EPYC).", "HSE06 single point, 3 runs (cell with vacuum): from 1.9 min (24 atoms, 4 k-points) to 5.1 min (48 atoms, 3 k-points) on 16 vCPUs (AMD EPYC), summing to 9.8 min.", "Together these used 8.7 vCPU-hours.", "These runs were for 3 cuts of its faces together."]}}